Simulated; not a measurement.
{"formula": "InAs", "space_group": "F-43m", "property": "effective masses", "method": {"name": "r²SCAN+rVV10 without spin–orbit coupling or phonons, as the bare bands' conductivity masses, averaged over each edge's carriers at 300 K", "program": "The DFT code and BoltzTraP2 26.3.1"}, "notes": ["The distance to the next band is the least at one k-point, among the states within 0.1 eV of the edge.", "A density-of-states mass gives the effective density of states at 300 K, and can lie under the conductivity mass where a band isn't parabolic.", "Spin–orbit coupling on its heavy atoms can change the masses markedly.", "Spin–orbit coupling splits a degenerate valence top, and in our tests on nine cubic crystals made the holes' density-of-states mass 1.8 times lighter."], "caution": "Some of these results are doubtful; see the notes after them.", "values": {"electron_mass_mₑ": 0.017, "electron_density_of_states_mass_mₑ": 0.014, "effective_density_of_conduction_states_at_300_K_per_cm3": 4.2e+16, "conduction_bottom_at": "Γ", "distance_to_the_next_conduction_band_eV": 3.99, "hole_mass_mₑ": 0.43, "hole_density_of_states_mass_mₑ": 1.3, "effective_density_of_valence_states_at_300_K_per_cm3": 3.8e+19, "valence_top_at": "Γ", "distance_to_the_next_valence_band_eV": 0.0}, "measured": ["The measured electron mass is 0.026 mₑ (quoted by Riemelmoser et al., Nature Communications, 2026).", "Measured: electron mass 0.023 m_e (zincblende, 300 K).", "Measured: electron mass 0.023 m_e (bulk).", "Measured: hole mass 0.41 m_e (zincblende, 300 K).", "Measured: hole mass 0.42 m_e.", "Measured: hole mass 0.4 m_e (averaged)."], "structure": {"cell": {"a": 6.083}, "sites": [["In", "4a", 0, 0, 0], ["As", "4c", 0.25, 0.25, 0.25]], "relaxed_in": "r²SCAN+rVV10", "starting_structure": "a measured one from the Crystallography Open Database"}, "ground_state": {"method": "r²SCAN+rVV10", "program": "dft", "energy_above_hull_meV_per_atom": 0, "magnetic_order": "none"}, "notes_on_the_results": {"notes": ["Three bands meet at the valence top.", "The gap of these bands, 0.13 eV, is well under HSE06's with spin–orbit coupling, 0.30, so a light band's mass is probably too light.", "The remaining notes are on the crystal's structure and ground state.", "In r²SCAN+rVV10, a gap as narrow as this crystal's is often half the real one, or less."], "on_the_method": {"known_error": "These bands' gap is far from HSE06's, which our tests don't cover, and a light band's mass can then be off by a factor of two or more."}}, "run_times": {"this_property": ["r²SCAN+rVV10 single point with band energies, 7 runs (2 atoms, 7×7×7 k-mesh): from 2 s (bands at 45 k-points) to 18 s (bands at 246 k-points) on 4 vCPUs (Intel Xeon), summing to 67 s.", "BoltzTraP2, band interpolation and Boltzmann transport (2 atoms, 4 bands, 466 irreducible k-points): 49 s on 4 vCPUs (AMD EPYC).", "Together these used 7.7 vCPU-minutes."]}}